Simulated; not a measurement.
{"material": "amorphous Ho₀.₉Zr₀.₁O₁.₁₃N₀.₂₈ on GaN", "family": "amorphous insulators on GaN and silicon carbide", "design": {"channel": "GaN", "host": "Ho", "guest": "Zr", "share": 0.1, "nitrogen": 0.2}, "what": "band alignment of amorphous Ho₀.₉Zr₀.₁O₁.₁₃N₀.₂₈ on GaN(0001)", "method": "The line-up is the mean of 10 stacks in r²SCAN, and the insulator's edges are the median of 6 vibrating cells in dielectric-dependent PBE0. All were quenched with the learned potential PET-MAD. The channel's edges are HSE06's, with spin–orbit coupling. The code is our DFT code, but for the channel's lattice and spin–orbit shift and the permittivity, which are VASP's. The interfaces are abrupt, with no interlayer. A stack has a gap if r²SCAN gives it over 0.3 eV at its one k-point. The others are averaged in, and the barriers are unsound if they are the majority. The optical permittivity is from r²SCAN in VASP.", "check_against_measurements": {"summary": "Barriers for holes were compared with 18 photoemission values from three groups, mostly of simple oxides on GaN. A change of insulator within one group's values was 0.63 eV off, against 1.03 eV for predicting no change, but among the metal oxides alone it was hardly better than predicting no change. Barriers for electrons failed the same check (1.6 eV off, no better than no change), and oxynitrides, the interface's own dipole and the other properties are unchecked.", "properties": {"barrier for holes": {"bar": "missed, with an error in a change of 0.63 eV, where 0.5 was allowed and predicting no change gives 1.03", "least_change_taken_as_resolved": "0.65 eV"}}, "failed": {"barrier for electrons": "an error in a change of 1.63 eV, against a bar of 0.50 and 1.60 for predicting no change"}}, "known_limit": "Against 12 measured cases on GaN and SiC, ten of this method's conduction edges were within about 0.8 eV, as often high as low. MgO's was about 3 eV too low, and that of an oxide of Al and Ti 1.5 eV too high. So a change in the barrier for electrons between insulators was no better than predicting none. Where our DFT code holds a lanthanide's 4f shell in the core, it uses pslibrary's PAW files with an added f projector. That projector was set by agreement with VASP, so a repeat in VASP isn't wholly independent.", "caveats": ["The learned potential treated Ho as Y. DFT has Ho with its 4f shell in the core, so the edges leave out any 4f levels.", "By our own rule, a cell is partly crystallised if its cations' strongest Bragg peak is over half a perfect crystal's. Glassy ones have 0.15 to 0.4 of it, and some lie between.", "The hybrid's gaps of these glasses can miss those of real films by about 2 eV either way. Silica's is 9.9 eV against a measured 8.9 (Afanas'ev and Stesmans, 2000), and MgO's barriers on GaN are 2.3 eV for holes and 0.1 for electrons, against a measured 1.2 and 2.8 (Supardan and colleagues, 2019)."], "percent_of_stacks_with_a_gap": 80.0, "channel_gap_ev": 3.154, "values": {"electron_barrier_ev": 1.25, "hole_barrier_ev": -0.373, "insulator_gap_ev": 4.031, "density_g_cm3": 8.171, "optical_permittivity": 4.327}, "standard_errors_of_sampling": {"electron_barrier_ev": 0.155, "hole_barrier_ev": 0.18, "insulator_gap_ev": 0.103, "density_g_cm3": 0.062, "optical_permittivity": 0.036}, "partly_crystallised_but_counted_with_the_rest": {"stacks": "1 of 10", "cells_of_the_glass": "2 of 6"}, "definitions": "The barrier for holes is the channel's valence edge less the insulator's, and that for electrons is the insulator's conduction edge less the channel's. By our own rule, the glass's valence edge passes over one filled level for every 20 anions, which in oxides usually puts it 0.2 to 0.7 eV under the highest, and with nitrogen can put it further. Its conduction edge passes over up to as many empty levels that are spread over fewer than ten atoms.", "run_times": ["r²SCAN and HSE06 on the channel's crystal in our DFT code (4 atoms): 11 s on 16 vCPUs (Intel Xeon).", "melt, quench and vibrations of the glass with PET-MAD, 6 runs (99 atoms): 1,332 to 1,578 s each on 4 vCPUs (AMD EPYC).", "r²SCAN relaxation of the glass in our DFT code, 6 runs (99 atoms): 191 to 826 s each on 16 vCPUs (Intel Xeon).", "levels of the glass in our DFT code, once with HSE06 and twice with dielectric-dependent PBE0, 6 runs (99 atoms): 366 to 598 s each on 16 vCPUs (Intel Xeon).", "melt and quench of the insulator on the channel with PET-MAD, 10 runs (282 atoms): 505 to 1,393 s each on 16 vCPUs (AMD EPYC, Intel Xeon).", "r²SCAN relaxation of the stack in our DFT code, 10 runs (372 atoms): 559 to 1,793 s each on 16 vCPUs (Intel Xeon)."]}